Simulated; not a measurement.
{"formula": "RbLiUBr6", "space_group": "P-31c", "property": "magnetic ground state among collinear orders", "method": {"name": "r²SCAN+U (U = 1 eV on uranium)", "program": "dft", "known_error": "On oxides and halides of Ce and uranium we have tested it on only two measured magnets, which are too few to give its error."}, "notes": ["The moments are spins alone, and a site's is that within a sphere whose radius is about 0.4 of its atom's shortest bond.", "The values with spin–orbit coupling rest on a further run, with no atom moved and the spins started along c. All the others leave it out. A small change in an actinide's spin doesn't show that the coupling matters little.", "The moments on uranium are the spins alone, without the orbital moment, which opposes the spin and is usually as large or larger. The real moments on uranium, and their order, may be quite different, or they may vanish.", "In our tests on UO₂, CeO₂ and CeF₃, the gap in r²SCAN+U was about 1 to 3 eV too narrow (against the measured gaps in Chen and Kaltsoyannis, J. Phys. Chem. C 126, 11426, 2022; Lukens et al., Chemical Science, 2023; and Itoh et al., Journal of Luminescence, 2009).", "With spin–orbit coupling a gap in r²SCAN+U is usually too narrow, so it needn't be nearer the real one than the gap without."], "caution": "Some of these results are doubtful; see the notes after them.", "values": {"magnetic_order": "ferromagnetic", "kind_of_order_is_decided_in_this_method": false, "net_moment_μB_per_formula_unit": 2.0, "magnetisation_T": 0.068, "site_moments_μB": {"U": 1.97}, "with_spin_orbit": {"sizes_of_spin_moments_μB": {"U": 1.85}, "net_spin_moment_μB_per_formula_unit": 1.9}, "without_it_on_the_same_k_points": {"sizes_of_spin_moments_μB": {"U": 1.97}, "net_spin_moment_μB_per_formula_unit": 2.0}, "list_of_orders": [{"order": "parallel spins", "energy_meV_per_magnetic_atom": 0}, {"order": "spins opposed in none of the U–U pairs at 7.14 Å and half at 8.75 Å", "energy_meV_per_magnetic_atom": 0.0}, {"order": "spins opposed in none of the U–U pairs at 7.14 Å and all at 8.75 Å", "energy_meV_per_magnetic_atom": 0.0}, {"order": "spins opposed in 2/3 of the U–U pairs at 7.14 Å and half at 8.75 Å", "energy_meV_per_magnetic_atom": 0.1}]}, "structure": {"cell": {"a": 7.144, "c": 15.426}, "sites": [["Rb", "2b", 0, 0, 0], ["Li", "2c", "1/3", "2/3", 0.25], ["U", "2d", "2/3", "1/3", 0.25], ["Br", "12i", -0.0017, 0.3658, 0.6453]], "relaxed_in": "r²SCAN+U (U = 1 eV on uranium)", "starting_structure": "a calculated one from the Alexandria database"}, "ground_state": {"method": "r²SCAN+U", "program": "dft", "energy_above_hull_meV_per_atom": 16}, "notes_on_the_results": {"notes": ["By their coarse meshes of k-points, the list's energies can be several meV off.", "The magnetic order is undecided, since the lowest states are too close to rank with confidence. One of them has opposed spins and no net moment, and the values are for another. The spins lie 7.1 Å or more apart and hardly couple, so they would be paramagnetic at all but the lowest temperatures.", "This is the lowest state found from seven collinear starts. The list's distances and energies, per U, are from rougher runs with fewer k-points, on the structure relaxed from parallel spins. The list leaves out further states, from +0.1 up.", "The electrons with a U may settle in several states, and this is the lowest that a search found in this cell."]}}